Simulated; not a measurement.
{"formula": "Sr2YCoO6", "space_group": "I4/mmm", "property": "electric field gradients and quadrupole couplings", "method": {"name": "r²SCAN+U (U = 2.3 eV on Co)", "program": "dft", "known_error": "In our tests on 74 crystals, none a known magnet or with a U, 83 quadrupole couplings lay typically 10% from the measured ones, but small ones can be far off, and in four salts with nearly degenerate d orbitals Fe's Mössbauer splittings were mostly 1.6 to 3 times too large."}, "notes": ["The gradients are for atoms at rest. Vzz is the tensor's principal value of largest size. A coupling is the size of eQVzz/h, for the isotope's tabulated quadrupole moment Q (Stone, IAEA, INDC(NDS)-0833, 2021). A site's number counts its element's sites in the structure's order.", "The gradients are those of the magnetic state, whose order, uneven filling of the orbitals or slight distortion can give a site a gradient or an asymmetry that the structure's symmetry forbids. Where it makes a site's atoms differ, the largest is given. An NQR line leaves out the hyperfine field of that order, which would split it.", "The remaining notes are on the crystal's structure and ground state.", "In our tests on oxides, the gap in r²SCAN with a U missed measured ones by 0.5 eV on average, and was about as often too wide as too narrow.", "r²SCAN+U can choose the wrong magnetic order, or give one to a crystal that really has none."], "caution": "The crystal's structure or ground state is in some doubt; see the notes after the results.", "values": {"sites": {"Sr": {"Vzz_1e21_V_per_m2": -1.76, "asymmetry": 0.0, "isotope": "87Sr", "quadrupole_coupling_size_MHz": 12.9, "highest_NQR_line_MHz": 2.16}, "Y": {"Vzz_1e21_V_per_m2": 1.42, "asymmetry": 0.0}, "Co": {"Vzz_1e21_V_per_m2": 14.5, "asymmetry": 0.0, "Vzz_axis": "along c (towards a neighbouring O)", "isotope": "59Co", "quadrupole_coupling_size_MHz": 148, "highest_NQR_line_MHz": 31.6}, "O1": {"Vzz_1e21_V_per_m2": 8.38, "asymmetry": 0.0, "isotope": "17O", "quadrupole_coupling_size_MHz": 5.19, "highest_NQR_line_MHz": 1.56}, "O2": {"Vzz_1e21_V_per_m2": 10.5, "asymmetry": 0.23, "isotope": "17O", "quadrupole_coupling_size_MHz": 6.52, "highest_NQR_line_MHz": 1.94}}}, "structure": {"cell": {"a": 5.716, "c": 7.912}, "sites": [["Sr", "4d", 0, 0.5, 0.25], ["Y", "2a", 0, 0, 0], ["Co", "2b", 0, 0, 0.5], ["O", "4e", 0, 0, 0.2754], ["O", "8h", 0.2677, 0.2677, 0]], "relaxed_in": "r²SCAN+U (U = 2.3 eV on Co)", "starting_structure": "a calculated one from the Materials Project"}, "ground_state": {"method": "r²SCAN+U", "program": "dft", "energy_above_hull_meV_per_atom": 106, "magnetic_order": "antiferromagnetic"}, "notes_on_the_results": {"notes": ["By Löwdin's projections, Co's d orbitals hold 6.90 electrons, and dxy + dx²−y² − (dxz + dyz)/2 − dz² is +0.61, with z along the axis of Vzz. These counts move charge from anions to cations, so they compare only between sites with like neighbours, and to about 0.03 electron. A positive imbalance makes Vzz more positive, but uneven p orbitals, which aren't counted, often outweigh it.", "The remaining notes are on the crystal's structure and ground state.", "The electrons with a U may settle in several states, and this is the lowest that a search found in this cell."]}, "run_times": {"this_property": ["r²SCAN+U single point with electric field gradients (20 atoms, 150 k-points, spin-polarised): 18 s on 16 vCPUs (AMD EPYC).", "r²SCAN+U single point (20 atoms, 150 k-points, spin-polarised): 34 s on 16 vCPUs (Intel Xeon).", "Together these used 14 vCPU-minutes."]}}